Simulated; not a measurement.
{"formula": "LaRhGe2Si", "space_group": "I4mm", "property": "plasma frequency and Fermi velocity", "method": {"name": "r²SCAN", "program": "The DFT code and BoltzTraP2 26.3.1", "known_error": "In our tests on 28 metals, its plasma frequencies missed the measured ones by 13% in the median and were mostly too high, most of all in the magnets Fe and FeSn, at 1.7 and 2.6 times the measured."}, "notes": ["BoltzTraP2 interpolated the bands from 180 irreducible k-points. The sums over the Fermi surface are at 300 K, without spin–orbit coupling. The plasma frequency is Drude's, unscreened. All electrons are taken to have one mean free path λ, which isn't calculated. Correlations that make electrons heavier are left out."], "structure": {"cell": {"a": 4.402, "c": 9.911}, "sites": [["La", "2a", 0, 0, 0], ["Rh", "2a", 0, 0, 0.3496], ["Ge", "4b", 0, 0.5, 0.2382], ["Si", "2a", 0, 0, 0.584]], "relaxed_in": "r²SCAN", "starting_structure": "a calculated one from the Open Quantum Materials Database"}, "values": {"plasma_frequency_eV": 4.32, "rms_fermi_velocity_1e5_m_per_s": 6.42, "resistivity_times_mean_free_path_1e-16_ohm_m2": 17.7, "lowest_plasma_frequency_eV": 4.25, "highest_plasma_frequency_eV": 4.47, "resistivity_times_mean_free_path_along_best_axis_1e-16_ohm_m2": 15.7, "resistivity_times_mean_free_path_along_worst_axis_1e-16_ohm_m2": 18.8}, "ground_state": {"method": "r²SCAN", "program": "dft", "energy_above_hull_meV_per_atom": 13, "magnetic_order": "none"}, "notes_on_the_results": {"notes": ["The plasma frequency is 4.25 eV in the ab plane and 4.47 along c, with a root mean square of 4.32. On their own k-mesh, these sums have 0.33 states per eV and atom at the Fermi level.", "The resistivity times λ is 18.8 × 10⁻¹⁶ Ω m² in the ab plane and 15.7 along c, with a harmonic mean of 17.7."]}, "run_times": {"this_property": ["r²SCAN single point with band energies, 3 runs (5 atoms, 512 k-points): from 12 s (bands at 89 k-points) to 26 s (bands at 320 k-points) on 4 vCPUs (AMD EPYC), summing to 53 s.", "BoltzTraP2, band interpolation and Boltzmann transport, 2 runs (5 atoms, 3 bands): 5 s (89 irreducible k-points) and 5 s (180 irreducible k-points) on 4 vCPUs (AMD EPYC).", "Together these used 4.2 vCPU-minutes."]}}